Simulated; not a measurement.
{"film": "amorphous In–Zn oxide (In:Zn = 1:3)", "defect": "two H in an oxygen vacancy", "method": "Plane-wave PAW DFT in VASP 6.6.1, with the potentials In_d, Ga_d_GW, Zn, O and H, at 450 eV, in a periodic amorphous cell of about 72 metal atoms, made self-consistent at the one k-point (¼, ¼, ¼). Each run begins with a rough one in PBEsol, which in a charged cell gives a BRMIX warning, as it starts from neutral atoms. Every run is a single point at a structure that r²SCAN relaxed in our DFT code, in a cell that a learned potential had quenched. A defect's structure is a minimum from a search about one site. It needn't be the lowest there, nor its charge the stable one. The cell has one defect for about 100 O, and a uniform background cancels any charge. Its O are matched to the perfect film's by the least movement, which also names any vacant site, and a distance from the defect is from the nearest of that site and its H. r²SCAN and LAK are meta-GGAs, and HSE06 is a screened hybrid. A shift is a core electron's binding energy, as XPS sees it, less its element's mean in the perfect cell. An initial-state shift has no hole, and is that of the depth of r²SCAN's 1s level, for the metals too. A shift with the hole comes from the cost in total energy of taking an electron from one atom's O 1s, In 3d, Ga 2p or Zn 2p shell and out of the cell, while the valence electrons relax, without spin, and the atoms and the other core electrons are held. That cost less the 1s level's depth is set against its mean over eight O, or two atoms of that metal, drawn at random from the perfect cell, and the difference is added to the initial-state shift. A defect's cell is aligned with the perfect one on the levels of the half of the atoms that lie furthest from the defect. The atoms described are any hydroxyl's O, the nearest metal to any H on metal and, where electrons are trapped, the nearby metal or pair of metals whose spheres gain most s electrons in r²SCAN. Beside an H, those must also match the metals that hold the electrons in our DFT code. If that leaves no O or no metal, the most changed one is added, which is that within 4 Å whose 1s level the defect moves most, up or down. In, Ga and Zn count as bonded to O within 2.65, 2.35 and 2.5 Å, and to H within 2.45, 2.2 and 2.25, and H to O within 1.3.", "film's_making": "The film is modelled by 7 cubic, periodic and stoichiometric cells of 153 atoms, with no surface and no hydrogen of their own. A learned potential cooled each from a melt, at 30 K/ps from 1,900 to 700 K, at no pressure. Most compositions were cooled more slowly, but those like this one then tend to crystallise. 3 more of this film's cells were dropped for beginning to crystallise. r²SCAN relaxed the cells to zero pressure, though a cube keeps a shear stress of about 1 GPa, and aged them: it put a vacancy (neutral, and +2) or a proton at each O, or a hydride beside each metal atom, relaxed, undid that and relaxed again, and kept any form that was over 0.04 eV lower with no O–O or metal–metal bond. A wider search can still find lower ones. A sputtered or ALD film isn't made so, and its structure may differ.", "known_errors": "An initial-state shift can have the wrong sign beside a defect: in our first 450 or so defects, r²SCAN's hole added 0.4 to 1.0 eV at a hydroxyl, and took 0.3 to 1.0 eV from a metal with trapped electrons, 0.2 ± 0.1 from a hydride's metal and 0.1 ± 0.2 from an O beside a vacancy. Beside a charged defect that was alone, with no free carriers, the shifts would be roughly 0.2 eV higher for each positive charge and lower for each negative one, which can be 100% of them, and that isn't added. The few drawn atoms leave the zero of the shifts with a hole unsure by about 0.04 eV, or 8% of a shift of 0.5 eV. In five defects' cells, a cutoff of 600 eV or four k-points moved r²SCAN's shifts by at most 0.01 eV, or 2% of their mean size. Between gases, such shifts were within about 5% of those of PySCF with all electrons, though each metal had only two or three gases. No larger cell was tried, and no second code has repeated a film.", "lab_check": "Against hydroxyls' measured O 1s shifts in eight crystalline hydroxides and oxyhydroxides, r²SCAN's were 14% (0.16 eV) off on average, mostly too small, which passes our bar of 25%. LAK's and HSE06's were 12% off. In amorphous InGaZnO₄, ZnGa₂O₄ and ZnAl₂O₄, seven separations of O 1s from a metal's line, less the same in that metal's own oxide, were 92% (0.23 eV) off in r²SCAN, which misses that bar, though the sources themselves scatter by 0.1 to 0.3 eV. The shifts of metal–metal bonds in GaSe and InSe had the right sign and were 33% too small, but are too few for a test. No shift at a vacancy or a hydride was checked.", "series": "XPS shifts: pairs of H in oxygen vacancies in amorphous In–Zn oxide (In:Zn = 1:3)", "cell": {"name": "cell 5, site 138", "atoms_with_no_defect": "In18 Zn54 O81", "side_Å": 12.4, "film's_density_g/cm³": 6.03}, "charge": "0", "hydrogen_is": "two H on metals", "metals_about_the_vacant_site_in_the_perfect_film": "In3Zn", "atoms_within_4_Å_of_the_defect_or_described_below,_by_their_numbers_in_this_cell,_xyz_in_Å": "the vacant site: 0.78 1.29 -0.91; H 152: 0.00 0.00 0.00; H 153: 0.77 1.76 -1.50; In 1: -0.86 0.93 -1.38; Zn 55: 1.67 -0.40 0.34; In 10: 2.00 2.09 -2.86; O 147: 1.81 1.56 0.90; O 116: -0.68 -2.25 0.52; O 73: 0.55 3.49 -3.40; O 101: 1.10 -1.16 -2.10; In 12: 0.66 3.30 0.87; Zn 31: -0.53 -1.44 2.35; O 139: -2.73 0.19 -0.62; O 148: 1.33 -0.86 2.34; O 91: -1.27 2.31 1.17; Zn 69: 0.26 -2.66 -1.25; O 142: 3.50 2.96 -1.67; Zn 34: -2.51 -1.62 0.26; O 109: -2.13 2.73 -1.90; O 104: -0.34 4.60 -0.36; O 123: -1.34 -0.14 -3.14; O 74: 3.50 0.51 -2.95; Zn 57: -2.95 1.02 1.24; O 106: 1.36 1.12 -4.78; Zn 64: 1.78 0.99 2.84; Zn 25: -1.17 4.27 -3.01; O 85: 3.36 -1.22 -0.23; In 6: 3.72 2.49 0.76; In 16: 0.52 -0.79 -4.12; Zn 35: 0.05 2.68 -5.05; O 77: 2.63 4.33 0.69; O 105: -3.22 -0.90 1.97; Zn 70: -2.32 -1.78 -2.65; In 8: 3.16 -1.52 -2.47; In 11: -2.32 3.86 -0.06", "atoms": [{"line": "O 1s of atom 73", "is": "the most changed O within 4 Å", "neighbours_(and_how_many_O_each_metal_has)": "Zn at 1.91 Å (4 O), Zn at 1.93 Å (4 O), In at 2.08 Å (4 O)", "from_the_defect_Å": 2.58, "in_the_perfect_film": "Zn at 1.94 Å (4 O), Zn at 1.99 Å (4 O), In at 2.22 Å (5 O), In at 2.24 Å (5 O)", "moved_from_there_Å": 0.86, "initial-state_shift_in_r²SCAN_eV": -0.97, "of_which_the_change_from_the_perfect_film_eV": -0.69, "shift_with_the_hole_eV": {"r²SCAN": -0.99, "LAK": -1.0, "HSE06": -1.02}}, {"line": "Zn 2p of atom 55", "is": "the nearest metal to an H on metal", "neighbours": "O at 1.96, 2.05 and 2.08 Å; H at 1.75 Å; nearest metal Zn at 2.86 Å", "from_the_defect_Å": 1.75, "in_the_perfect_film": "O at 1.95, 1.98, 2.15 and 2.18 Å; nearest metal Zn at 2.98 Å", "moved_from_there_Å": 0.27, "initial-state_shift_in_r²SCAN_eV": 0.36, "of_which_the_change_from_the_perfect_film_eV": 0.15, "shift_with_the_hole_eV": {"r²SCAN": 0.18, "LAK": 0.18, "HSE06": 0.21}}, {"line": "In 3d of atom 1", "is": "the nearest metal to an H on metal", "neighbours": "O at 2.11, 2.15 and 2.26 Å; H at 1.84 and 1.87 Å; nearest metal In at 3.18 Å", "from_the_defect_Å": 1.74, "in_the_perfect_film": "O at 2.08, 2.08, 2.14, 2.17 and 2.24 Å; nearest metal In at 3.06 Å", "moved_from_there_Å": 0.67, "initial-state_shift_in_r²SCAN_eV": 0.35, "of_which_the_change_from_the_perfect_film_eV": 0.37, "shift_with_the_hole_eV": {"r²SCAN": 0.01, "LAK": 0.0, "HSE06": 0.01}}], "other_atoms_within_4_Å": {"columns": "the atom (and its neighbours), its distance from the defect in Å, its initial-state shift in r²SCAN, and the change in that from the perfect film, in eV", "rows": ["In 10 (4 O and 1 H, was 5 O) 1.87 0.25 0.19", "O 147 (In2Zn2) 2.10 0.04 0.28", "O 116 (InZn3) 2.41 -0.27 -0.16", "O 101 (In2Zn) 2.64 -0.44 0.02", "In 12 (5 O, was 6 O) 2.69 0.04 0.05", "Zn 31 (4 O) 2.81 -0.18 -0.01", "O 139 (In2Zn2) 2.81 0.02 -0.03", "O 148 (Zn4) 2.83 -0.15 0.10", "O 91 (In2Zn2) 2.89 -0.07 -0.03", "Zn 69 (4 O) 2.95 -0.09 0.05", "O 142 (In3Zn, was In2Zn2) 2.99 -0.23 -0.19", "Zn 34 (4 O) 3.00 -0.04 0.02", "O 109 (In3Zn) 3.08 0.03 -0.06", "O 104 (In2Zn) 3.25 -0.33 -0.05", "O 123 (In2Zn2) 3.28 -0.21 -0.05", "O 74 (In3) 3.33 -0.46 0.06", "Zn 57 (5 O) 3.36 -0.07 0.12", "O 106 (In2Zn2) 3.40 0.16 -0.01", "Zn 64 (4 O) 3.49 0.02 0.15", "Zn 25 (4 O) 3.51 -0.22 -0.26", "O 85 (InZn3) 3.58 -0.24 -0.05", "In 6 (6 O, was 5 O) 3.58 -0.16 -0.05", "In 16 (5 O) 3.67 -0.06 0.08", "Zn 35 (4 O) 3.74 -0.23 -0.12", "O 77 (In2Zn2) 3.85 -0.04 -0.20", "O 105 (Zn4) 3.88 -0.21 -0.03", "Zn 70 (4 O) 3.95 -0.04 -0.03", "In 8 (6 O) 3.99 -0.44 0.13", "In 11 (6 O) 4.00 0.06 -0.08"]}, "initial-state_shifts_in_r²SCAN_of_the_cell's_80_O": {"mean_change_from_the_perfect_film_of_the_16_within_4_Å_eV": -0.07, "greatest_eV": {"here": 0.89, "at_the_same_sites_in_the_perfect_film": 0.92}, "number_over_+0.8_eV": {"here": 1, "at_the_same_sites_in_the_perfect_film": 1}}, "mean_seconds_for_one_hole_on_16_vCPUs,_with_the_last_two_starting_from_r²SCAN's_orbitals": {"the start in PBEsol": 196, "r²SCAN": 299, "LAK": 446, "HSE06": 1875}, "run_times": ["r²SCAN ground state, with core levels and field gradients, in VASP, 2 runs (153 to 154 atoms): 571 s each on 16 vCPUs (AMD EPYC).", "single points with a core hole in r²SCAN, then LAK, then HSE06, in VASP, 3 runs (154 atoms): 2,652 to 3,069 s each on 16 vCPUs (AMD EPYC).", "LAK ground state, with core levels and field gradients, in VASP (154 atoms): 697 s on 16 vCPUs (AMD EPYC).", "HSE06 ground state, with core levels and field gradients, in VASP (154 atoms): 2,135 s on 16 vCPUs (AMD EPYC)."]}